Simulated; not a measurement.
{"formula": "RuP3O9", "space_group": "P-1", "property": "Bader charges", "method": {"name": "r²SCAN, with Bader's analysis of the density", "program": "our DFT code", "known_error": "In our tests on over 100 crystals, our DFT code's and VASP's mean charges of an element differed by 0.01 e in the median, and by about 0.3 e at most, in perchlorates, where our DFT code's match a calculation with all the electrons."}, "notes": ["Sites are numbered by element in the order of the structure's list, and are given only where an element's atoms differ by 0.05 e or more.", "A Bader charge is not an oxidation state: in a salt it's usually smaller, and in an alloy it also counts how the atoms share the space.", "Our own script averages the atoms' charges, and gives any maximum of the density on a bond between two like atoms of a non-metal or metalloid to those atoms.", "The remaining notes are on the crystal's structure and ground state.", "r²SCAN can choose the wrong magnetic order, or give one to a crystal that really has none."], "caution": "The crystal's structure or ground state is in some doubt; see the notes after the results.", "values": {"mean_charges_e": {"Ru": 1.72, "P": 3.88, "O": -1.48}, "charges_of_unlike_sites_e": {"O1": -1.43, "O2": -1.42, "O3": -1.42, "O4": -1.42, "O5": -1.45, "O6": -1.45, "O7": -1.59, "O8": -1.59, "O9": -1.59}, "mean_basin_volumes_Å3": {"Ru": 12.0, "P": 2.9, "O": 15.8}}, "structure": {"cell": {"a": 5.05, "b": 7.043, "c": 10.4, "alpha": 98.76, "beta": 92.14, "gamma": 91.88}, "sites": [["Ru", "1a", 0, 0, 0], ["Ru", "1g", 0, 0.5, 0.5], ["P", "2i", 0.2417, 0.3066, 0.2314], ["P", "2i", 0.473, 0.049, 0.8211], ["P", "2i", 0.4978, 0.3366, 0.6417], ["O", "2i", 0.0904, 0.2949, 0.3513], ["O", "2i", 0.0898, 0.2639, 0.1032], ["O", "2i", 0.1838, 0.0759, 0.8443], ["O", "2i", 0.2044, 0.362, 0.627], ["O", "2i", 0.3341, 0.877, 0.0696], ["O", "2i", 0.3393, 0.6625, 0.4746], ["O", "2i", 0.3833, 0.512, 0.2371], ["O", "2i", 0.4613, 0.86, 0.3057], ["O", "2i", 0.4887, 0.1717, 0.2321]], "relaxed_in": "r²SCAN", "starting_structure": "a calculated one from the Materials Project"}, "ground_state": {"method": "r²SCAN", "program": "our DFT code", "energy_above_hull_meV_per_atom": 0, "magnetic_order": "ferrimagnetic"}, "notes_on_the_results": {"notes": ["The basins leave out 11% of the cell, where the density is under 0.001 electrons per bohr³.", "The remaining notes are on the crystal's structure and ground state.", "Its opposed Ru moments are equal, as in an antiferromagnet, and it counts as ferrimagnetic only because no symmetry relates their sites.", "Without a U, the gap in r²SCAN of a compound with moments on an open d shell can be several times too narrow.", "The ground state leaves out spin–orbit coupling, which is strong on Ru, and can change or remove the moments, and with them the order and any gap."]}, "run_times": {"this_property": ["Our DFT code, r²SCAN single point with Bader charges (26 atoms, 128 k-points, spin-polarised): 69 s on 16 vCPUs (AMD EPYC)."]}}